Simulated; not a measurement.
{"formula": "Co2Zn11", "space_group": "I-43m", "property": "magnetic moments under pressure", "method": {"name": "r²SCAN, from cells of slightly less and more volume with the shape and atoms relaxed, at 0 K", "program": "dft", "known_error": "In our tests of r²SCAN on three strongly magnetic metals, the net moment's fall with pressure was within 12% of the measured one in two of them, but three times too small in YFe₂, and in 29 crystals whose d ln m/d ln V was 1 or more, another meta-GGA found no magnetic order in half, and typically differed by a factor of two in the rest."}, "notes": ["The remaining notes are on the crystal's structure and ground state.", "r²SCAN can give a metal moments that are too large, or that the real one lacks, and can choose the wrong order."], "structure": {"cell": {"a": 8.837}, "sites": [["Co", "8c", 0.1727, 0.1727, 0.1727], ["Zn", "8c", 0.3964, 0.3964, 0.3964], ["Zn", "12e", 0.3552, 0, 0], ["Zn", "24g", 0.1949, 0.1949, 0.4524]], "relaxed_in": "r²SCAN", "starting_structure": "a measured one from the Crystallography Open Database"}, "values": {"log_moment_slope_with_log_volume": 3.08, "hydrostatic_bulk_modulus_GPa": 112}, "ground_state": {"method": "r²SCAN", "program": "dft", "energy_above_hull_meV_per_atom": 0, "magnetic_order": "ferromagnetic"}, "notes_on_the_results": {"notes": ["With 2% less and more volume (steps of 0.02 in ln V), and the shape and atoms relaxed, in the same magnetic order, the pressure changes by +2.36 and −2.13 GPa, which is a bulk modulus of 112 GPa.", "The integral of the spin density's size, which is 0.16 μB per atom, changes by −5.85% when squeezed and by +6.48% when stretched, so d ln m/d ln V is 3.08. The net moment changes by −0.055 and +0.068 μB per formula unit."]}, "run_times": {"this_property": ["r²SCAN relaxation in a fixed cell, 3 runs (26 atoms, 7×7×7 k-mesh, spin-polarised): from 77 s (3 steps) to 2.4 min (4 steps) on 16 vCPUs (AMD EPYC), summing to 5.0 min."]}}